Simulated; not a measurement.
{"formula": "Eu2CuS3", "space_group": "Pnma", "property": "band gap", "method": {"name": "HSE06, without phonons or spin–orbit coupling", "program": "dft", "known_error": "In our tests HSE06 and r²SCAN disagreed on which magnets are half-metals, as on Co₂MnSi and Co₂FeSi, and we have no test of one spin's gap against measurement."}, "notes": ["HSE06 exaggerates a metal's splitting of the spins, and can make a half-metal of one that really has no such gap, or no moments.", "The calculation keeps the crystal's symmetry, so it could miss a gap that needs orbitals or charges to order, or atoms to pair.", "The remaining notes are on the crystal's structure and ground state.", "r²SCAN can make the volume of a compound of divalent Eu 5% too small.", "r²SCAN can choose the wrong magnetic order in a metal."], "caution": "The crystal's structure or ground state is in some doubt; see the notes after the results.", "structure": {"cell": {"a": 11.066, "b": 3.982, "c": 11.505}, "sites": [["Eu", "4c", -0.0083, 0.25, 0.1831], ["Eu", "4c", 0.3188, 0.25, 0.9914], ["Cu", "4c", 0.2451, 0.25, 0.7128], ["S", "4c", 0.0529, 0.25, 0.6337], ["S", "4c", 0.2227, 0.25, 0.3088], ["S", "4c", 0.3779, 0.25, 0.5569]], "relaxed_in": "r²SCAN", "starting_structure": "a calculated one from the Materials Project"}, "values": {"band_gap_eV": 0.0, "gap_of_one_spin_eV": 2.24}, "ground_state": {"method": "r²SCAN", "program": "dft", "energy_above_hull_meV_per_atom": 0, "band_gap_eV": 0.0, "magnetic_order": "ferromagnetic"}, "notes_on_the_results": {"notes": ["It is a half-metal in HSE06: the minority spin has a gap of 2.24 eV, with the Fermi level about 0.4 eV above the gap's lower edge.", "In r²SCAN it is a half-metal too.", "The remaining notes are on the crystal's structure and ground state.", "The crystal's relaxation moved far from the starting structure.", "r²SCAN puts europium's filled 4f states too high, which often closes a gap, and then makes its magnetic order unreliable. In that functional the crystal's electrons nearly fill whole bands, so the real one may well be a semiconductor."]}, "run_times": {"this_property": ["HSE06 single point with band energies, 2 runs (24 atoms, 32 k-points, bands at 9 k-points, spin-polarised): 3.2 min each on 32 vCPUs (AMD EPYC).", "PBEsol+U single point, 2 runs (24 atoms, 6 k-points, spin-polarised): 16 to 18 s each on 4 vCPUs (AMD EPYC).", "PBEsol+U search for the lowest filling of the orbitals (24 atoms, 6 k-points, spin-polarised, light settings): 5.9 min on 4 vCPUs (AMD EPYC).", "Together these used 3.9 vCPU-hours."]}}